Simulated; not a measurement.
{"material": "Si₀.₅₉₃₇₅Ge₀.₄₀₆₂₅/Si on Ge(001)", "family": "junctions of silicon, germanium and tin", "design": {"substrate": "Ge", "face": "001", "first": "Si0.59375Ge0.40625", "second": "Si"}, "junction": "Si₀.₅₉₃₇₅Ge₀.₄₀₆₂₅/Si on Ge(001)", "substrate": "Ge", "face": "001", "method": "VASP. Each layer is strained to the substrate's lattice and relaxed in r²SCAN+rVV10. Its band edges are HSE06's, plus the shift that spin–orbit coupling gives the valence edge in r²SCAN. A superlattice of the two, relaxed in r²SCAN, lines them up. An alloy's conduction edge is the centre of its lowest unfolded valley. Its valence edge comes from the centre of its cell's three top levels, split again by the standard three-band formula, with its parents' calculated splitting under this strain and the cell's own strength of spin–orbit coupling.", "check_against_measurements": {"summary": "Against 19 measured junctions on (001), the barrier for holes missed by 0.10 eV on average, which passed narrowly. Most were measured by only one laboratory each, 17 have pure silicon as one side, and only three differ in tin, by up to 10%. The four barriers for electrons all join silicon to alloys with at most 35% germanium, so those in germanium-rich or tin alloys are unchecked, as are junctions of germanium with its tin alloys, the (110) face and the gaps.", "properties": {"barrier for holes": {"bar": "met", "least_change_taken_as_resolved": "0.2 eV"}, "barrier for electrons": {"bar": "missed, with only four measured junctions against the six needed, though those were 0.05 eV off on average", "least_change_taken_as_resolved": "0.2 eV"}}}, "limits": "The atoms are at rest and the interfaces abrupt. Each layer is taken as coherent and uniform, whether or not it could be grown so. This method's gaps are mostly too small, by up to about 0.3 eV in cubic III–V compounds, 0.5 in cubic II–VI ones and 0.9 in ZnO, so it can close a narrow gap that is really open. Against the centre of the top levels in cells of 256 atoms, in r²SCAN without spin–orbit coupling, an alloy's valence edge was mostly within 0.04 eV, but up to 0.12 too low in alloys of very unlike anions, whose highest, partly localised level lay up to 0.18 above it. The small cell also mixes the valleys, so the conduction edge can lie 0.3 eV above the cell's lowest level, and is then uncertain by about 0.1.", "definition": "A barrier is the step in energy that a carrier meets in passing from the first layer into the second, as the mean of the superlattice's two interfaces. For electrons it is the second layer's conduction edge less the first's, and for holes the first layer's valence edge less the second's.", "barriers_eV": {"HSE06": {"electrons": -0.341, "holes": 0.183}, "HSE06 with spin–orbit coupling": {"electrons": -0.341, "holes": 0.195}}, "alignment_as_calculated": "of type II, with electrons in the second layer and holes in the first, whose edges lie 0.27 eV apart, though its smaller barrier is near enough to zero for the method's error to change the type", "first_layer": {"material": "Si0.59375Ge0.40625", "cell": "one special quasirandom structure of 32 atoms", "unstrained_a_by_Vegards_law_A": 5.521, "mean_strain_in_plane_percent": 2.34, "strain_along_growth_axis_percent": -1.98, "mean_tensile_stress_in_plane_GPa": 3.9, "mean_bond_lengths_A": {"Ge–Ge": 2.456, "Si–Ge": 2.421, "Si–Si": 2.381}, "band_gap_eV": {"HSE06": 0.627, "HSE06 with spin–orbit coupling": 0.614}, "HSE06_valleys_above_conduction_edge_eV": {"Δ": [0.42, 0.42, 0.0], "X": [0.5, 0.5, 0.16], "L": [0.63, 0.62, 0.63, 0.61], "Γ": [1.63]}, "splitting_of_top_two_valence_bands_from_its_parents_under_this_strain_eV": 0.264, "small_cells_own_highest_level_above_the_valence_edge_eV": -0.006, "structure_before_relaxing": {"cell_A": [[7.99, 0.0, 0.0], [0.0, 7.99, 0.0], [0.0, 0.0, 10.805]], "symbols": ["Ge", "Si", "Si", "Si", "Ge", "Ge", "Si", "Si", "Ge", "Si", "Si", "Si", "Si", "Si", "Si", "Ge", "Ge", "Si", "Ge", "Si", "Si", "Ge", "Ge", "Ge", "Si", "Si", "Si", "Ge", "Si", "Ge", "Ge", "Si"], "positions_A": [[0.0, 0.0, 0.675], [1.998, 0.0, 2.026], [1.998, 1.998, 3.377], [0.0, 1.998, 4.727], [0.0, 0.0, 6.078], [1.998, 0.0, 7.428], [1.998, 1.998, 8.779], [0.0, 1.998, 10.13], [0.0, 3.995, 0.675], [1.998, 3.995, 2.026], [1.998, 5.993, 3.377], [0.0, 5.993, 4.727], [0.0, 3.995, 6.078], [1.998, 3.995, 7.428], [1.998, 5.993, 8.779], [0.0, 5.993, 10.13], [3.995, 0.0, 0.675], [5.993, 0.0, 2.026], [5.993, 1.998, 3.377], [3.995, 1.998, 4.727], [3.995, 0.0, 6.078], [5.993, 0.0, 7.428], [5.993, 1.998, 8.779], [3.995, 1.998, 10.13], [3.995, 3.995, 0.675], [5.993, 3.995, 2.026], [5.993, 5.993, 3.377], [3.995, 5.993, 4.727], [3.995, 3.995, 6.078], [5.993, 3.995, 7.428], [5.993, 5.993, 8.779], [3.995, 5.993, 10.13]]}, "structure_after_relaxing": {"cell_A": [[7.99, 0.0, 0.0], [0.0, 7.99, 0.0], [0.0, 0.0, 10.824]], "symbols": ["Ge", "Si", "Si", "Si", "Ge", "Ge", "Si", "Si", "Ge", "Si", "Si", "Si", "Si", "Si", "Si", "Ge", "Ge", "Si", "Ge", "Si", "Si", "Ge", "Ge", "Ge", "Si", "Si", "Si", "Ge", "Si", "Ge", "Ge", "Si"], "positions_A": [[0.015, 0.026, 0.702], [1.993, 0.003, 2.087], [2.008, 2.005, 3.388], [0.033, 2.03, 4.718], [0.014, -0.007, 6.034], [2.025, 0.001, 7.461], [1.977, 2.03, 8.791], [0.03, 2.003, 10.143], [0.012, 3.969, 0.708], [2.023, 3.994, 2.061], [1.976, 5.986, 3.367], [0.009, 5.959, 4.696], [0.038, 4.001, 6.055], [1.995, 3.994, 7.431], [2.03, 5.959, 8.784], [0.034, 5.988, 10.135], [3.979, -0.032, 0.71], [5.997, -0.021, 2.054], [5.981, 2.009, 3.394], [3.961, 2.001, 4.747], [3.982, 0.026, 6.059], [5.966, 0.005, 7.408], [6.015, 2.007, 8.811], [3.964, 2.032, 10.172], [3.983, 4.025, 0.715], [5.968, 4.018, 2.029], [6.014, 5.982, 3.371], [3.987, 5.99, 4.725], [3.958, 3.969, 6.077], [5.996, 3.99, 7.378], [5.958, 5.982, 8.802], [3.961, 5.958, 10.164]]}}, "second_layer": {"material": "Si", "cell": "four atoms", "unstrained_a_by_Vegards_law_A": 5.432, "mean_strain_in_plane_percent": 4.01, "strain_along_growth_axis_percent": -3.08, "mean_tensile_stress_in_plane_GPa": 6.6, "mean_bond_lengths_A": {"Si–Si": 2.392}, "band_gap_eV": {"HSE06": 0.469, "HSE06 with spin–orbit coupling": 0.469}, "HSE06_valleys_above_conduction_edge_eV": {"Δ": [0.65, 0.65, -0.0], "X": [0.78, 0.78, 0.22], "L": [1.11, 1.11, 1.11, 1.11], "Γ": [2.34]}, "r2SCAN_splitting_of_top_two_valence_bands_eV": 0.465, "structure_before_relaxing": {"cell_A": [[3.995, 0.0, 0.0], [0.0, 3.995, 0.0], [0.0, 0.0, 5.235]], "symbols": ["Si", "Si", "Si", "Si"], "positions_A": [[0.0, 0.0, 0.654], [1.998, 0.0, 1.963], [1.998, 1.998, 3.272], [0.0, 1.998, 4.58]]}, "structure_after_relaxing": {"cell_A": [[3.995, 0.0, 0.0], [0.0, 3.995, 0.0], [0.0, 0.0, 5.265]], "symbols": ["Si", "Si", "Si", "Si"], "positions_A": [[-0.0, 0.0, 0.658], [1.998, -0.0, 1.974], [1.998, 1.998, 3.29], [0.0, 1.998, 4.607]]}}, "superlattice_before_relaxing": {"cell_A": [[7.99, 0.0, 0.0], [0.0, 7.99, 0.0], [0.0, 0.0, 32.029]], "symbols": ["Ge", "Si", "Si", "Si", "Ge", "Ge", "Si", "Si", "Ge", "Si", "Si", "Si", "Si", "Si", "Si", "Ge", "Ge", "Si", "Ge", "Si", "Si", "Ge", "Ge", "Ge", "Si", "Si", "Si", "Ge", "Si", "Ge", "Ge", "Si", "Ge", "Si", "Si", "Si", "Ge", "Si", "Si", "Si", "Ge", "Si", "Ge", "Si", "Si", "Si", "Si", "Ge", "Si", "Si", "Si", "Si", "Si", "Si", "Si", "Si", "Si", "Si", "Si", "Si", "Si", "Si", "Si", "Si", "Si", "Si", "Si", "Si", "Si", "Si", "Si", "Si", "Si", "Si", "Si", "Si", "Si", "Si", "Si", "Si", "Si", "Si", "Si", "Si", "Si", "Si", "Si", "Si", "Si", "Si", "Si", "Si", "Si", "Si", "Si", "Si"], "positions_A": [[0.015, 0.026, 0.702], [1.993, 0.003, 2.087], [2.008, 2.005, 3.388], [0.033, 2.03, 4.718], [0.014, 7.983, 6.034], [2.025, 0.001, 7.461], [1.977, 2.03, 8.791], [0.03, 2.003, 10.143], [0.012, 3.969, 0.708], [2.023, 3.994, 2.061], [1.976, 5.986, 3.367], [0.009, 5.959, 4.696], [0.038, 4.001, 6.055], [1.995, 3.994, 7.431], [2.03, 5.959, 8.784], [0.034, 5.988, 10.135], [3.979, 7.959, 0.71], [5.997, 7.969, 2.054], [5.981, 2.009, 3.394], [3.961, 2.001, 4.747], [3.982, 0.026, 6.059], [5.966, 0.005, 7.408], [6.015, 2.007, 8.811], [3.964, 2.032, 10.172], [3.983, 4.025, 0.715], [5.968, 4.018, 2.029], [6.014, 5.982, 3.371], [3.987, 5.99, 4.725], [3.958, 3.969, 6.077], [5.996, 3.99, 7.378], [5.958, 5.982, 8.802], [3.961, 5.958, 10.164], [0.015, 0.026, 11.526], [1.993, 0.003, 12.91], [2.008, 2.005, 14.212], [0.033, 2.03, 15.541], [0.012, 3.969, 11.532], [2.023, 3.994, 12.885], [1.976, 5.986, 14.191], [0.009, 5.959, 15.52], [3.979, 7.959, 11.534], [5.997, 7.969, 12.877], [5.981, 2.009, 14.217], [3.961, 2.001, 15.57], [3.983, 4.025, 11.538], [5.968, 4.018, 12.852], [6.014, 5.982, 14.195], [3.987, 5.99, 15.548], [7.99, 7.99, 16.893], [1.998, 7.99, 18.21], [1.998, 1.998, 19.526], [7.99, 1.998, 20.842], [7.99, 7.99, 22.158], [1.998, 7.99, 23.474], [1.998, 1.998, 24.79], [7.99, 1.998, 26.107], [7.99, 7.99, 27.423], [1.998, 7.99, 28.739], [1.998, 1.998, 30.055], [7.99, 1.998, 31.371], [7.99, 3.995, 16.893], [1.998, 3.995, 18.21], [1.998, 5.993, 19.526], [7.99, 5.993, 20.842], [7.99, 3.995, 22.158], [1.998, 3.995, 23.474], [1.998, 5.993, 24.79], [7.99, 5.993, 26.107], [7.99, 3.995, 27.423], [1.998, 3.995, 28.739], [1.998, 5.993, 30.055], [7.99, 5.993, 31.371], [3.995, 7.99, 16.893], [5.993, 7.99, 18.21], [5.993, 1.998, 19.526], [3.995, 1.998, 20.842], [3.995, 7.99, 22.158], [5.993, 7.99, 23.474], [5.993, 1.998, 24.79], [3.995, 1.998, 26.107], [3.995, 7.99, 27.423], [5.993, 7.99, 28.739], [5.993, 1.998, 30.055], [3.995, 1.998, 31.371], [3.995, 3.995, 16.893], [5.993, 3.995, 18.21], [5.993, 5.993, 19.526], [3.995, 5.993, 20.842], [3.995, 3.995, 22.158], [5.993, 3.995, 23.474], [5.993, 5.993, 24.79], [3.995, 5.993, 26.107], [3.995, 3.995, 27.423], [5.993, 3.995, 28.739], [5.993, 5.993, 30.055], [3.995, 5.993, 31.371]]}, "superlattice_after_relaxing": {"cell_A": [[7.99, 0.0, 0.0], [0.0, 7.99, 0.0], [0.0, 0.0, 32.029]], "symbols": ["Ge", "Si", "Si", "Si", "Ge", "Ge", "Si", "Si", "Ge", "Si", "Si", "Si", "Si", "Si", "Si", "Ge", "Ge", "Si", "Ge", "Si", "Si", "Ge", "Ge", "Ge", "Si", "Si", "Si", "Ge", "Si", "Ge", "Ge", "Si", "Ge", "Si", "Si", "Si", "Ge", "Si", "Si", "Si", "Ge", "Si", "Ge", "Si", "Si", "Si", "Si", "Ge", "Si", "Si", "Si", "Si", "Si", "Si", "Si", "Si", "Si", "Si", "Si", "Si", "Si", "Si", "Si", "Si", "Si", "Si", "Si", "Si", "Si", "Si", "Si", "Si", "Si", "Si", "Si", "Si", "Si", "Si", "Si", "Si", "Si", "Si", "Si", "Si", "Si", "Si", "Si", "Si", "Si", "Si", "Si", "Si", "Si", "Si", "Si", "Si"], "positions_A": [[0.0, 0.001, 0.697], [1.993, 0.003, 2.07], [2.003, 2.006, 3.375], [0.037, 2.031, 4.718], [0.016, 7.98, 6.031], [2.026, -0.0, 7.461], [1.978, 2.032, 8.793], [0.034, 2.004, 10.148], [0.002, 3.995, 0.69], [2.024, 3.992, 2.039], [1.981, 5.984, 3.352], [0.013, 5.957, 4.686], [0.041, 4.002, 6.051], [1.996, 3.994, 7.431], [2.031, 5.957, 8.786], [0.036, 5.987, 10.14], [3.995, 7.985, 0.709], [5.998, 7.969, 2.068], [5.987, 2.012, 3.397], [3.957, 2.002, 4.737], [3.98, 0.028, 6.054], [5.965, 0.005, 7.407], [6.017, 2.008, 8.814], [3.963, 2.035, 10.18], [3.993, 3.999, 0.692], [5.967, 4.017, 2.027], [6.009, 5.979, 3.373], [3.983, 5.988, 4.724], [3.956, 3.967, 6.074], [5.996, 3.989, 7.376], [5.957, 5.981, 8.805], [3.958, 5.955, 10.172], [0.02, 0.027, 11.53], [1.994, 0.003, 12.924], [2.006, 2.001, 14.237], [0.021, 2.002, 15.561], [0.014, 3.968, 11.541], [2.018, 3.994, 12.908], [1.97, 5.991, 14.214], [-0.003, 5.99, 15.548], [3.976, 7.958, 11.538], [5.997, 7.969, 12.871], [5.982, 1.999, 14.218], [3.972, 1.997, 15.582], [3.982, 4.025, 11.557], [5.973, 4.018, 12.865], [6.021, 5.993, 14.194], [3.999, 5.995, 15.548], [7.992, 7.99, 16.87], [1.991, 7.99, 18.205], [1.991, 1.998, 19.522], [7.99, 1.998, 20.845], [7.989, 7.989, 22.157], [1.998, 7.99, 23.471], [1.997, 1.997, 24.788], [7.99, 1.996, 26.107], [7.99, 7.991, 27.431], [2.003, 7.992, 28.744], [2.003, 2.0, 30.062], [7.988, 1.997, 31.358], [7.991, 3.997, 16.877], [1.993, 3.997, 18.206], [1.995, 5.993, 19.523], [7.988, 5.993, 20.838], [7.989, 3.997, 22.157], [1.997, 3.996, 23.472], [1.997, 5.994, 24.79], [7.99, 5.994, 26.109], [7.99, 3.994, 27.422], [1.998, 3.994, 28.738], [2.001, 5.99, 30.054], [7.993, 5.993, 31.358], [3.993, 8.011, 16.903], [5.999, 7.996, 18.2], [5.998, 1.998, 19.524], [3.995, 1.998, 20.834], [3.995, 7.991, 22.153], [5.992, 7.99, 23.472], [5.993, 1.997, 24.789], [3.995, 1.998, 26.104], [3.995, 7.991, 27.421], [5.987, 7.99, 28.745], [5.987, 2.001, 30.058], [3.998, 2.02, 31.388], [3.993, 3.976, 16.901], [5.997, 3.991, 18.202], [5.994, 5.993, 19.514], [3.996, 5.993, 20.834], [3.995, 3.996, 22.153], [5.992, 3.996, 23.473], [5.992, 5.994, 24.79], [3.995, 5.993, 26.106], [3.995, 3.995, 27.42], [5.992, 3.995, 28.738], [5.989, 5.989, 30.059], [3.992, 5.97, 31.379]]}, "run_times": ["r²SCAN+rVV10 relaxation of a strained layer in VASP, 2 runs (4 to 32 atoms): 81 to 932 s each on 16 vCPUs (AMD EPYC).", "r²SCAN and HSE06 levels of a strained layer in VASP, 2 runs (4 to 32 atoms): 28 to 1,093 s each on 16 vCPUs (Intel Xeon).", "r²SCAN levels of a strained layer, without and with spin–orbit coupling, in VASP, 2 runs (4 to 32 atoms): 25 to 537 s each on 16 vCPUs (AMD EPYC).", "r²SCAN relaxation of the superlattice in VASP (96 atoms): 6,448 s on 60 vCPUs (AMD EPYC)."]}